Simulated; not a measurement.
{"formula": "Mg12CuIn3", "space_group": "P4/mmm", "property": "plasma frequency and Fermi velocity", "method": {"name": "r²SCAN", "program": "The DFT code and BoltzTraP2 26.3.1", "known_error": "In our tests on 28 metals, its plasma frequencies missed the measured ones by 13% in the median and were mostly too high, most of all in the magnets Fe and FeSn, at 1.7 and 2.6 times the measured."}, "notes": ["BoltzTraP2 interpolated the bands from 1024 irreducible k-points. The sums over the Fermi surface are at 300 K, without spin–orbit coupling. The plasma frequency is Drude's, unscreened. All electrons are taken to have one mean free path λ, which isn't calculated. Correlations that make electrons heavier are left out."], "values": {"plasma_frequency_eV": 6.46, "rms_fermi_velocity_1e5_m_per_s": 9.68, "resistivity_times_mean_free_path_1e-16_ohm_m2": 11.9, "lowest_plasma_frequency_eV": 5.71, "highest_plasma_frequency_eV": 6.81, "resistivity_times_mean_free_path_along_best_axis_1e-16_ohm_m2": 10.8, "resistivity_times_mean_free_path_along_worst_axis_1e-16_ohm_m2": 14.8}, "structure": {"cell": {"a": 4.42, "c": 17.399}, "sites": [["Mg", "1a", 0, 0, 0], ["Mg", "1b", 0, 0, 0.5], ["Mg", "2g", 0, 0, 0.2411], ["Mg", "4i", 0, 0.5, 0.1118], ["Mg", "4i", 0, 0.5, 0.3705], ["Cu", "1c", 0.5, 0.5, 0], ["In", "1d", 0.5, 0.5, 0.5], ["In", "2h", 0.5, 0.5, 0.241]], "relaxed_in": "r²SCAN", "starting_structure": "a calculated one from the Alexandria database"}, "ground_state": {"method": "r²SCAN", "program": "dft", "energy_above_hull_meV_per_atom": 36, "magnetic_order": "none"}, "notes_on_the_results": {"notes": ["The plasma frequency is 6.81 eV in the ab plane and 5.71 along c, with a root mean square of 6.46. On their own k-mesh, these sums have 0.36 states per eV and atom at the Fermi level.", "The resistivity times λ is 10.8 × 10⁻¹⁶ Ω m² in the ab plane and 14.8 along c, with a harmonic mean of 11.9."]}, "run_times": {"this_property": ["r²SCAN single point with band energies, 9 runs (16 atoms, 243 k-points): from 9 s (bands at 40 k-points) to 41 s (bands at 1,024 k-points) on 16 vCPUs (AMD EPYC), summing to 3.4 min.", "BoltzTraP2, band interpolation and Boltzmann transport, 5 runs (16 atoms): from 10 s (13 bands, 40 irreducible k-points) to 20 s (13 bands, 1,024 irreducible k-points) on 4 vCPUs (AMD EPYC), summing to 74 s.", "Together these used 60 vCPU-minutes."]}}